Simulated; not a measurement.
{"fragment": "C2H2", "formula": "C2H2", "face": "HfSi(210)", "about": "Part of a network of reactions for the thermal atomic layer deposition of HfSi on itself. The slab was cut from the crystal at rev-vdW-DF2's lattice (a = 6.878, b = 3.778, c = 5.234 Å), and is 6.0 Å thick, with its lowest 42% of atoms held and Si outermost. In rev-vdW-DF2 it had the lowest surface energy of 39 endings of 9 low-index faces that aren't polar, each in its smallest cell, at chemical potentials midway between those of the film's equilibria with its two neighbouring solids. In rev-vdW-DF2's tests of this slab with Cl, CO and an adatom, a finer k-mesh than the energies' moved an energy of adsorption by up to 0.004 eV (0.2%), a wider cell (where the site was the same) by 0.009 eV (0.5%), and more held layers by 0.07 eV (4.1%), where the percentages are of those energies' mean size.", "method": "Plane-wave PAW DFT. rev-vdW-DF2 made the structures and vibrations, from starts that learned potentials proposed, and r²SCAN+rVV10, optB88-vdW and RPBE are single points on those structures. optB88-vdW is close kin to rev-vdW-DF2, so their agreement shows little, and RPBE has no dispersion, so it binds large fragments too weakly. A star marks what is adsorbed. Each fragment is alone in its cell on a clean face, where a film that grows is crowded and rough. Energies are electronic, with no zero-point energy unless they say so. The slab is Hf24Si24, with its lowest 20 atoms held, in a cell of 1.07 nm² by 22.5 Å, with a dipole correction. Its k-mesh is 2×2 shifted for structures and 3×3 for energies, which are extrapolated from a Gaussian smearing of 0.2 eV. Each energy had a search for lower electronic states. rev-vdW-DF2's also tested for a magnet, and the other methods have spin only where it found one. Free molecules and solids were relaxed in rev-vdW-DF2 too, in cells and meshes of their own, and each method has one cutoff for them and the slab. Atoms count as bonded within 1.22 times the sum of their covalent radii plus 0.1 Å, and hollows of different stacking aren't told apart. Wavenumbers are with the slab held still, so by the reduced mass the stretch of a bond to one of its atoms is too low, by up to about half where that atom is much the lighter.", "search": "The learned potential PET-MAD relaxed 40 starts, which were made by docking it at random sites. It then tried 16 changes to the lowest. Another learned potential relaxed 96 more starts. DFT relaxed 4 of the proposed structures.", "known_errors": ["Against 9 binding energies of H, O and small molecules on Ru, Rh and Ir, derived from measurements, the mean absolute error was 0.33 eV (29% of the mean size) in rev-vdW-DF2, 0.49 (43%) in r²SCAN+rVV10, 0.33 (29%) in optB88-vdW and 0.29 (25%) in RPBE. In rev-vdW-DF2, all of them were too strong. RPBE's error is mostly that of NH₃ and two alkanes, which it binds too weakly or not at all. In rev-vdW-DF2, 7 differences between them of over 0.2 eV (0.61 on average) were 25% off, and 100% had the right sign. So rev-vdW-DF2 missed our pass mark (0.2 eV and 25%, with differences under 50% off and 85% right in sign). Trends between faces are barely tested. No measured case had a halogen, a precursor or a large ligand, or was on Mo or a compound.", "A random 75 early fragments were searched again, about three times as hard and from another seed. In rev-vdW-DF2 that found a state over 0.1 eV lower (3% of a mean formation energy) in 6 of them, by at most 0.8 eV. The larger ones among them had had about 50 to 65 starts on PET-MAD, where later ones have 112."], "adsorption_energy_eV": {"reaction": "C2H2(g) → C2H2*", "rev-vdW-DF2": -2.41, "r²SCAN+rVV10": -2.57, "optB88-vdW": -2.29, "RPBE": -1.61, "range": "0.96 eV, 43% of their mean size (0.28 eV without RPBE)", "signs": "agree"}, "formation_energy_eV": {"reaction": "2 CH4(g) → C2H2* + 3 H2(g)", "rev-vdW-DF2": 2.09, "r²SCAN+rVV10": 2.34, "optB88-vdW": 2.14, "RPBE": 2.92, "range": "0.83 eV, 35% of their mean size (0.25 eV without RPBE)", "signs": "agree"}, "desorption": {"about": "Whole, by detailed balance with an ideal gas, assuming that every collision sticks with no barrier, on 15 sites a nm². It may react sooner. The adsorbate's atoms vibrate harmonically on a rigid slab, with imaginary modes and those under 50 cm⁻¹ raised to that, which understates the entropy of what is loosely bound.", "°C": [200, 300, 400], "rev-vdW-DF2_zero_point_change_on_adsorbing_eV": 0.08, "free_energy_of_adsorption_at_10_Pa_eV": {"rev-vdW-DF2": [-1.15, -0.89, -0.63], "r²SCAN+rVV10": [-1.3, -1.04, -0.78], "optB88-vdW": [-1.02, -0.76, -0.5], "RPBE": [-0.35, -0.09, 0.17]}, "log10_rate_constant_per_s": {"rev-vdW-DF2": [-8.0, -3.6, -0.6], "r²SCAN+rVV10": [-9.7, -5.0, -1.7], "optB88-vdW": [-6.7, -2.5, 0.4], "RPBE": [0.5, 3.4, 5.4], "range": [10.2, 8.4, 7.1], "range_without_RPBE": [3.0, 2.5, 2.1]}}, "in_rev-vdW-DF2": {"bonded": "C to 2 Hf and 1 Si (×2)", "bonds_to_the_slab_Å": {"C1–Si(s)": [1.99], "C1–Hf(s)": [2.32, 2.4], "C3–Si(s)": [1.94], "C3–Hf(s)": [2.38, 2.46]}, "own_bonds_Å": {"C1–H2": 1.1, "C1–C3": 1.45, "C3–H4": 1.1}, "bader_charge_e": -1.87, "bader_charges_e": {"C1": -0.97, "H2": 0.05, "C3": -1.01, "H4": 0.06}, "work_function_eV": {"clean": 4.4, "with_it": 4.1}, "d_band_centre_of_the_bonded_atoms_when_clean_eV": 1.42, "largest_move_of_a_slab_atom_Å": 0.11, "wavenumbers_cm-1": "280 305 362 434 568 694 785 1031 1093 1175 2993 3007", "poses_and_their_eV_above_it_on_the_structures_mesh": [["C to 2 Hf and 1 Si (×2)", 0.0], ["C to 2 Hf and 1 Si (×2)", 0.02], ["C to 2 Hf and 1 Si (×2)", 0.1], ["C to 1 Hf and 1 Si; C to 2 Hf", 0.49]], "structure_Å": "C1 0.00 0.00 0.77; H2 -0.15 -0.64 1.65; C3 0.70 1.25 0.98; H4 1.03 1.43 2.01; Si(s) -0.73 -1.01 -0.79; Hf(s) 1.77 0.14 -0.84; Hf(s) -1.35 1.51 -0.36; Si(s) 0.99 2.86 -0.07"}, "run_times": ["a search for a fragment's poses with the learned potential PET-MAD (52 atoms): 118 s on 16 vCPUs (Intel Xeon).", "relaxations with a learned potential, and not DFT (52 atoms): 5 s on one shared H100.", "rev-vdW-DF2 relaxation of a slab, 5 runs (48 to 52 atoms): 52 to 131 s each on 16 vCPUs (AMD EPYC, Intel Xeon).", "rev-vdW-DF2 single point on a slab, with a search for lower electronic states, 3 runs (48 to 52 atoms): 25 to 248 s each on 16 vCPUs (AMD EPYC, Intel Xeon).", "r²SCAN+rVV10 single point on a slab, with a search for lower electronic states, 2 runs (48 to 52 atoms): 90 to 109 s each on 16 vCPUs (AMD EPYC).", "optB88-vdW single point on a slab, with a search for lower electronic states, 2 runs (48 to 52 atoms): 50 to 55 s each on 16 vCPUs (AMD EPYC).", "RPBE single point on a slab, with a search for lower electronic states, 2 runs (48 to 52 atoms): 24 to 53 s each on 16 vCPUs (AMD EPYC, Intel Xeon).", "rev-vdW-DF2 force constants of an adsorbate by finite differences in the DFT code (52 atoms): 353 s on 16 vCPUs (AMD EPYC)."]}